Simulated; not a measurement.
{"formula": "Pd4Pt3Sn", "space_group": "C2/m", "property": "relaxed structure and formation energy", "method": {"name": "r²SCAN", "program": "dft", "known_error": "On alloys and other crystals with few anions or none in our tests, it missed measured formation enthalpies by 0.05 eV per atom and volumes by 1.5% on average. Its competing phases and elements may have used any of our builds. Put on one zero, their energies agreed within 0.13 meV per atom in nine of ten, but about one magnetic run in fifty ended in another state."}, "notes": ["A learned potential took the relaxation's first steps, and DFT finished it. No distortion of lower symmetry was looked for, except any that an order of spins or orbitals brings, so the crystal may be unstable against one.", "The values with spin–orbit coupling rest on a further run, with no atom moved. All the others leave it out.", "The hull is built from a list of measured and predicted phases of these elements, in the same method. Most of those were relaxed by a learned potential and then loosely by DFT, which in a few left the potential's cell as it was.", "In our tests the cohesive energies of 22 transition metals missed by 0.4 eV per atom on average, and a compound carries its elements' errors in proportion.", "The states at the Fermi level are averaged over about 0.1 eV.", "A label such as Pd1 counts that element's sites, in the structure's order.", "The formation energy is relative to fcc Pd (ferromagnetic in r²SCAN, unlike the real metal; the moments lower that metal by about 10 meV per Pd atom), fcc Pt and grey Sn.", "Our list of phases has no other structure of this formula, so none was compared.", "r²SCAN puts grey tin, the reference for Sn, about 0.1 eV per atom too far below white tin, the metal (against the real difference in Mehl et al., arXiv:2010.07168). So a metal's formation energy can be about 0.1 eV too high for each Sn atom, as our fit to measured intermetallics also finds, with a wide scatter. That changes its energy above the hull only where elemental Sn is a competing phase."], "values": {"formation_energy_eV_per_atom": -0.24, "energy_above_hull_meV_per_atom": 31, "cohesive_energy_eV_per_atom": 4.83, "band_gap_eV": 0.0, "states_at_fermi_level_per_eV_per_atom": 0.83, "unenhanced_sommerfeld_coefficient_mJ_per_K2_per_mol_of_atoms": 1.95, "density_g_per_cm3": 15.07, "volume_Å3_per_atom": 15.56, "magnetic_order": "none", "formation_energy_with_spin_orbit_eV_per_atom": -0.233, "band_gap_with_spin_orbit_eV": 0.0, "states_at_fermi_level_with_spin_orbit_per_eV_per_atom": 0.87, "dimensions_of_bonding": 3, "is_polar": false, "nearest_neighbours_Å": {"Pd–Pt": 2.77, "Pd–Sn": 2.79}, "neighbours": {"Pd1": "5 Pt (1 at 2.78, 3 at 2.80 and 1 at 2.83 Å), 3 Sn (1 at 2.80 and 2 at 2.81 Å) and 4 Pd (2 at 2.81 and 2 at 2.83 Å) [cuboctahedron]", "Pd2": "7 Pt (1 at 2.77, 4 at 2.79 and 2 at 2.80 Å), 1 Sn at 2.79 Å and 4 Pd at 2.81 Å [cuboctahedron]", "Pt1": "8 Pd (2 at 2.78, 2 at 2.79 and 4 at 2.80 Å) and 4 Pt at 2.80 Å [cuboctahedron]", "Pt2": "8 Pd at 2.77 to 2.83 Å, 2 Pt at 2.80 Å and 2 Sn at 2.83 Å [cuboctahedron]", "Sn": "8 Pd (2 at 2.79, 2 at 2.80 and 4 at 2.81 Å) and 4 Pt at 2.83 Å [cuboctahedron]"}, "shortest_distances_of_other_pairs_Å": {"Sn–Sn": 3.99}, "lowest_mixture_of_other_formulas": [{"formula": "Pd4Pt4Sn", "space_group": "I4/mmm", "share_of_atoms": 0.562, "formation_energy_eV_per_atom": -0.242, "structure_is_from": "Alexandria"}, {"formula": "Pd4Pt2Sn", "space_group": "C2/m", "share_of_atoms": 0.438, "formation_energy_eV_per_atom": -0.308, "structure_is_from": "Alexandria"}], "energy_above_that_mixture_meV_per_atom": 31}, "structure": {"cell": {"a": 8.805, "b": 3.99, "c": 7.944, "beta": 116.87}, "sites": [["Pd", "4i", 0.2487, 0, 0.3728], ["Pd", "4i", 0.2495, 0, 0.8749], ["Pt", "2a", 0, 0, 0], ["Pt", "4i", 0.4992, 0, 0.2466], ["Sn", "2c", 0, 0, 0.5]], "relaxed_in": "r²SCAN", "before_relaxation": {"source": "a calculated one from the Alexandria database", "space_group": "C2/m", "cell": {"a": 8.886, "b": 4.034, "c": 7.999, "beta": 116.9}, "sites": [["Pd", "4i", 0.2489, 0, 0.3731], ["Pd", "4i", 0.2492, 0, 0.875], ["Pt", "2a", 0, 0, 0], ["Pt", "4i", 0.4998, 0, 0.2464], ["Sn", "2c", 0, 0, 0.5]]}}, "notes_on_the_results": {"notes": ["The relaxed crystal is itself among the listed phases, one from Alexandria.", "No lower state came from starting with parallel or opposed spins."]}, "run_times": {"relaxation_and_ground_state": ["The learned potential PET-MAD, first guess at the structure, which DFT may not use (8 atoms): 14 s on 4 vCPUs (AMD EPYC).", "r²SCAN single point, 17 runs (8 atoms): from 9 s (288 k-points, light settings) to 41 s (288 k-points, spin-polarised, light settings) on 4 vCPUs (AMD EPYC), summing to 6.5 min.", "r²SCAN single point, 5 runs: from 11 s (8 atoms, 810 k-points) to 27 s (16 atoms, 192 k-points, spin-polarised, light settings) on 16 vCPUs (AMD EPYC), summing to 90 s.", "r²SCAN relaxation (8 atoms, 375 k-points, 6 steps): 12 s on 16 vCPUs (AMD EPYC).", "r²SCAN single point with band energies (8 atoms, 400 k-points, bands at 514 k-points): 12 s on 16 vCPUs (AMD EPYC).", "r²SCAN single point with density of states (8 atoms, 192 k-points, 1,536-point k-mesh for the density of states): 12 s on 16 vCPUs (AMD EPYC).", "r²SCAN+SOC single point with density of states (8 atoms, 192 k-points, 1,536-point k-mesh for the density of states): 40 s on 16 vCPUs (AMD EPYC).", "Together these used 71 vCPU-minutes."]}}